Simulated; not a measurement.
{"formula": "Ti5Rh4Zn", "space_group": "P4/mmm", "property": "electric field gradients and quadrupole couplings", "method": {"name": "r²SCAN", "program": "dft", "known_error": "In our tests on 74 crystals, 83 quadrupole couplings of various elements lay typically 10% from the measured ones, and within 25% four times in five, though small ones can be far off."}, "notes": ["The gradients are for atoms at rest. Vzz is the tensor's principal value of largest size. A coupling is the size of eQVzz/h, for the isotope's tabulated quadrupole moment Q (Stone, IAEA, INDC(NDS)-0833, 2021). A site's number counts its element's sites in the structure's order."], "caution": "Some of these results are doubtful; see the notes after them.", "values": {"sites": {"Ti1": {"Vzz_1e21_V_per_m2": 0.48, "asymmetry": 0.0, "isotope": "49Ti", "quadrupole_coupling_size_MHz": 2.86, "highest_NQR_line_MHz": 0.614}, "Ti2": {"Vzz_1e21_V_per_m2": 0.09, "asymmetry": 0.0, "isotope": "49Ti", "quadrupole_coupling_size_MHz": 0.534, "highest_NQR_line_MHz": 0.114}, "Ti3": {"Vzz_1e21_V_per_m2": -0.59, "asymmetry": 0.0, "isotope": "49Ti", "quadrupole_coupling_size_MHz": 3.5, "highest_NQR_line_MHz": 0.75}, "Rh1": {"Vzz_1e21_V_per_m2": -3.21, "asymmetry": 0.0}, "Rh2": {"Vzz_1e21_V_per_m2": -4.28, "asymmetry": 0.0}, "Zn": {"Vzz_1e21_V_per_m2": 1.19, "asymmetry": 0.0, "Vzz_axis": "along c (towards a neighbouring Rh)", "isotope": "67Zn", "quadrupole_coupling_size_MHz": 3.51, "highest_NQR_line_MHz": 1.05}}}, "structure": {"cell": {"a": 3.146, "c": 14.988}, "sites": [["Ti", "1a", 0, 0, 0], ["Ti", "2g", 0, 0, 0.1989], ["Ti", "2g", 0, 0, 0.3972], ["Rh", "2h", 0.5, 0.5, 0.0989], ["Rh", "2h", 0.5, 0.5, 0.2985], ["Zn", "1d", 0.5, 0.5, 0.5]], "relaxed_in": "r²SCAN", "starting_structure": "a calculated one from the Alexandria database"}, "ground_state": {"method": "r²SCAN", "program": "dft", "energy_above_hull_meV_per_atom": 75, "magnetic_order": "none"}, "notes_on_the_results": {"notes": ["At Ti1, Ti2, Ti3, Rh1 and Rh2, a coarser mesh of k-points may change the gradient by up to a quarter, or by 0.04 × 10²¹ V/m² where it is small."]}, "run_times": {"this_property": ["r²SCAN single point with electric field gradients (10 atoms, 2,592 k-points): 17 s on 16 vCPUs (AMD EPYC).", "r²SCAN single point with electric field gradients (10 atoms, 1,176 k-points): 36 s on 4 vCPUs (AMD EPYC).", "Together these used 6.9 vCPU-minutes."]}}